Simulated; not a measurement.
{"formula": "Fe4CoGe2", "space_group": "R-3m", "property": "magnetic ground state among collinear orders", "method": {"name": "r²SCAN", "program": "dft", "known_error": "On metals of V to Ni other than oxides and halides in our tests, it told rightly whether a magnet has a net moment or is an antiferromagnet in 82 of 96, made strong magnets' net moments 14% too large on average, and gave moments to 13 of 22 that have no magnetic order. Its competing phases and elements may have used one too. Put on one zero, their energies agreed within 0.13 meV per atom in nine of ten, but about one magnetic run in fifty ended in another state."}, "notes": ["The moments are spins alone, and a site's is that within a sphere whose radius is about 0.4 of its atom's shortest bond.", "A label such as Fe1 counts that element's sites, in the structure's order.", "Moments that are too large can reverse the polarisation's sign, as they do in iron.", "r²SCAN puts the magnetic metals Cr, Fe and Co too low in energy beside many of their compounds, so one that has been made can seem unstable, most of all where that element is among its competing phases.", "In our tests r²SCAN made most magnetic metals' net moments too large, a few by over half. A weak moment can be several times too large, and even a large one may not be real."], "caution": "Some of these results are doubtful; see the notes after them.", "values": {"magnetic_order": "ferromagnetic", "kind_of_order_is_decided_in_this_method": true, "net_moment_μB_per_formula_unit": 11.1, "magnetisation_T": 1.52, "site_moments_μB": {"Fe1": 2.74, "Fe2": 2.46, "Co": 1.2, "Ge": -0.05}, "spin_polarisation_at_fermi_level_percent": -32, "list_of_orders": [{"order": "parallel spins", "energy_meV_per_magnetic_atom": 0}, {"order": "spins opposed in none of the Fe2–Fe2 pairs at 2.42 Å, none of the Fe1–Fe2 pairs at 2.43 Å and half of the Co–Fe1 pairs at 2.44 Å (0.9 μB on Co)", "energy_meV_per_magnetic_atom": 34}, {"order": "spins opposed in half of the Fe2–Fe2 pairs at 2.42 Å, 1/6 of the Fe1–Fe2 pairs at 2.43 Å and half of the Co–Fe1 pairs at 2.44 Å", "energy_meV_per_magnetic_atom": 110}, {"order": "spins opposed in all of the Fe2–Fe2 pairs at 2.42 Å, none of the Fe1–Fe2 pairs at 2.43 Å and none of the Co–Fe1 pairs at 2.44 Å", "energy_meV_per_magnetic_atom": 136}]}, "structure": {"cell": {"a": 4.052, "c": 17.918}, "sites": [["Fe", "6c", 0, 0, 0.1363], ["Fe", "6c", 0, 0, 0.4324], ["Co", "3a", 0, 0, 0], ["Ge", "6c", 0, 0, 0.2768]], "relaxed_in": "r²SCAN", "starting_structure": "a calculated one from the Alexandria database"}, "ground_state": {"method": "r²SCAN", "program": "dft", "energy_above_hull_meV_per_atom": 100}, "notes_on_the_results": {"notes": ["By their coarse meshes of k-points, the list's energies can be several meV off.", "The polarisation is averaged over about 0.1 eV, and is negative since it favours the minority spin.", "This is the lowest state found from 21 collinear starts. The list's distances and energies, per Fe or Co atom, are from rougher runs with fewer k-points, on the structure relaxed from parallel spins. With the two compared states relaxed and with the full k-points, the best other state lies 23 meV per Fe or Co atom higher. The list leaves out further states, from +120 up."]}}